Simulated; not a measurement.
{"formula": "Rb3Au3Bi2", "space_group": "R-3m", "property": "refractive index and optical absorption", "method": {"name": "r²SCAN+rVV10 by independent particles, moved to HSE06's gap, without excitons, local fields, phonons or spin–orbit coupling", "program": "dft", "known_error": "In our tests on 54 crystals with direct gaps over 1.2 eV, it missed the refractive index measured below the gap by 3% on average, while Abbe numbers were about a quarter too high, and absorption near the edge was often only half the measured."}, "notes": ["If p, d or f levels of Au and Bi form a band edge, spin–orbit coupling mixes them, which can brighten a weak or forbidden transition, though not one that parity forbids, and can shrink the spread between polarisations.", "The onsets share the error of HSE06's gap. In our tests on 56 compounds of Tl, Pb or Bi, HSE06 without spin–orbit coupling missed the measured gap by 0.5 eV on average, and was usually too wide.", "Coordinates of k are in the reciprocal axes of the conventional cell.", "The remaining notes are on the crystal's structure and ground state.", "Without spin–orbit coupling, the gap in r²SCAN+rVV10 of a compound of Pb, Bi or Po can be far wider than the real one, as it is in PbTe and Bi₂Te₃.", "With spin–orbit coupling a gap in r²SCAN+rVV10 is usually too narrow, so it needn't be nearer the real one than the gap without."], "caution": "Some of these results are doubtful; see the notes after them.", "values": {"refractive_index_at_long_wavelengths": 3.2, "electronic_permittivity": 10.3, "refractive_index_at_589_nm": 4.6, "refractive_index_at_589_nm_by_polarisation": {"across c": 4.63, "along c": 4.59}, "birefringence_at_long_wavelengths": 0.194, "birefringence_at_589_nm": 0.041, "abbe_number": null, "onset_of_direct_absorption_at_1_per_μm_eV": 1.69, "onset_above_band_gap_eV": 0.33, "onset_of_direct_absorption_at_10_per_μm_eV": 1.93, "direct_absorption_at_589_nm_per_μm": 31, "efficiency_of_an_ideal_solar_cell_0.5_μm_thick_by_direct_absorption_percent": 22.3}, "structure": {"cell": {"a": 6.427, "c": 22.165}, "sites": [["Rb", "3a", 0, 0, 0], ["Rb", "6c", 0, 0, 0.4219], ["Au", "9d", 0.5, 0, 0.5], ["Bi", "6c", 0, 0, 0.2586]], "relaxed_in": "r²SCAN+rVV10", "starting_structure": "a calculated one, made by putting other elements into a structure from the Materials Project or the Crystallography Open Database and relaxing it with the learned potential PET-OMat"}, "ground_state": {"method": "r²SCAN+rVV10", "program": "dft", "energy_above_hull_meV_per_atom": 0, "magnetic_order": "none"}, "notes_on_the_results": {"notes": ["Every transition is moved up by 0.23 eV, which makes the least direct gap 1.63 eV, as in HSE06. The band gap in HSE06 is 1.36 eV, and without phonons nothing is absorbed between the two.", "The transition across r²SCAN+rVV10's least direct gap, at the zone-boundary point k = (0, 0.5, 1), is weak: its Kane energy 2|p|²/m is 0.58 eV, as a mean over polarisations (0.72 across c and 0.31 along c). The first transition at that point whose mean Kane energy is 1 eV or more lies 0.40 eV higher.", "Some polarisation reaches 1 per μm at 1.68 eV, and at 1.88 eV all of them do, a spread of 0.20 eV. By axis, it is first reached at 1.68 eV across c and 1.88 eV along c.", "Up to 9 eV, the mean ε₂, smoothed by 0.1 eV, has a peak of 18 at 2.7 eV.", "Light of 589 nm lies above the direct gap, so the index there is the real part of a complex one, which we haven't tested and which can change fast with the wavelength. The mean index doesn't rise from 656 nm to 486, where it is 4.70 and 4.08, so it has no Abbe number.", "Sunlight (AM1.5G) offers 34.4 mA/cm² above the band gap of 1.36 eV, of which a film 500 nm thick on a mirror, with no reflection at its front, absorbs 23.0 by direct transitions. With only the radiative loss of a perfect absorber with that gap, a film's efficiency would be 22.3%.", "Spin–orbit coupling, which is left out, narrows the least direct gap by 0.27 eV, and may move the onsets by as much."]}, "run_times": {"this_property": ["HSE06 single point with band energies (8 atoms, 108 k-points, bands at 4 k-points): 47 s on 16 vCPUs (AMD EPYC).", "r²SCAN+rVV10 single point with independent-particle optics (8 atoms, 108 k-points, 103 bands, k·p interpolation between the k-points): 53 s on 4 vCPUs (AMD EPYC).", "r²SCAN+rVV10 single point with independent-particle optics (8 atoms, 108 k-points, 1 k-point for the optics, 14 empty bands): 23 s on 4 vCPUs (AMD EPYC).", "Together these used 18 vCPU-minutes."]}}